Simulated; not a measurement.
{"material": "amorphous Zr₅₈Hf₁₅Sc₁₄Ta₁₃ oxide", "nominal_atomic_percent": {"Hf": 5.01, "O": 66.61, "Sc": 4.67, "Ta": 4.34, "Zr": 19.37}, "how_its_cells_were_made": "The learned potential PET-MAD-S 1.6 cooled 6 melts of about 99 atoms (starting temperature 3600 to 4100 K) at 78 to 90 K/ps, with its pressure corrected to DFT's, to 45% of their starting temperature, and then to 300 K in a few ps. VASP, in r²SCAN+rVV10 without spin, then relaxed each glass's atoms and volume at 0 K. Springs kept the hot anions from pairing. So fast a quench leaves more disorder than a real glass has, and the composition may really crystallise or unmix.", "cells": 6, "density": {"method": "The volume that VASP's r²SCAN+rVV10 gave after the learned potential's quench.", "known_error": "It was 4% from the measured density (root mean square) in 45 oxide glasses and dense films.", "g_per_cm3": 6.33}, "thermal_conductivity": {"method": "Calculated by the harmonic theory of Allen and Feldman, in r²SCAN+rVV10 without spin, by our plane-wave PAW DFT code. That relaxed each cell's atoms again at its volume, to 0.003 eV/Å, and found its force constants by perturbation theory, at 500 eV and Γ. They were interpolated to 4×4×4 wavevectors, with the long-ranged forces of the Born charges. A mode's diffusivity sums its couplings to the others by the heat flux, and we gave that sum's delta function a Gaussian's standard deviation of 1.1 to 1.2 meV, which is four spacings of the lower half of the modes. The modes have Bose–Einstein statistics, and the structure is frozen at every temperature. Anharmonicity, the long free paths of sound waves, any electrons' heat and a film's interfaces are left out.", "known_error": "It usually reads low, and it failed its check on films. For about 55 bulk oxide glasses at room temperature, it gave a median 0.8 of the measured value, and 0.65 to 1.1 for eight in ten. About a quarter of those were measured as diffusivities, which we multiplied by our own heat capacities. For 19 oxide and nitride films the median was 0.8 too, but that range was 0.5 to 1.6, and it predicted the changes between one laboratory's films no better than assuming none. In–Zn and In–Ga–Zn oxides read 0.45 to 0.75, and no oxide of Hf or Zr could be checked. Other temperatures are nearly unchecked, and the cold values can be much lower still, as Si₃N₄'s was at 100 K.", "numerical_tests": "In tests on three to fourteen oxide cells each, other k-points, a higher cutoff or HSE06 moved the value at 300 K by under 2%. Twice the atoms moved Al₂O₃'s by 2%, and SiO₂'s by −1 ± 8%. VASP's force constants, with our own sum, agreed within 3% in two cells.", "cautions": ["Some of these results are doubtful; see the notes after them."], "at_300_k_w_per_m_k": 0.974, "its_standard_error_over_the_cells": 0.01, "by_cell_at_300_k_w_per_m_k": {"1": 0.955, "2": 0.964, "3": 0.997, "4": 1.02, "5": 0.974, "6": 0.932}, "thermal_diffusivity_at_300_k_mm2_per_s": 0.386, "by_temperature_w_per_m_k": {"100 K": 0.46, "150 K": 0.658, "200 K": 0.802, "250 K": 0.903, "300 K": 0.974, "400 K": 1.06, "500 K": 1.11, "600 K": 1.14}, "notes_on_the_results": {"cautions": ["In cell 3, the Bragg reflections are near or over our limit for a glass, so there may be some crystalline order."]}}, "minimum_thermal_conductivity": {"method": "Cahill and Pohl's formula, for comparison, with the speeds of sound from Voigt's averages of VASP's r²SCAN+rVV10 elastic constants. For those a learned potential proposed how the ions follow a strain.", "known_error": "For about 75 oxides and nitrides, the value at 300 K was a median 1.0 times the measured one, and 0.7 to 1.6 for eight in ten. Such cells' Young's moduli average about a fifth under the measured ones, so the speeds are probably a tenth low.", "longitudinal_and_transverse_speeds_km_per_s": [5.48, 2.87], "at_300_k_w_per_m_k": 1.0, "at_high_temperature_w_per_m_k": 1.2}, "thermodynamics": {"method": "Our harmonic sums over the same r²SCAN+rVV10 modes of our DFT code, at constant volume.", "known_error": "They weren't checked against measurements. They leave out anharmonicity, expansion, the glass transition and the configurational entropy.", "heat_capacity_j_per_g_k": {"100 K": 0.156, "150 K": 0.243, "200 K": 0.312, "250 K": 0.362, "300 K": 0.399, "400 K": 0.445, "500 K": 0.471, "600 K": 0.487}, "vibrational_entropy_at_300_k_j_per_k_and_mole_of_atoms": 19.0, "zero_point_energy_mev_per_atom": 68.7}, "vibrations": {"method": "Our sums over the same harmonic r²SCAN+rVV10 modes and Allen–Feldman diffusivities of our DFT code, with the cells pooled. A participation ratio is 1 where all atoms share a mode's energy equally.", "known_error": "They weren't checked against measurements. In four cells of various glasses, VASP's wavenumbers agreed within about 5 cm⁻¹ (root mean square). So small a cell describes the lowest band poorly, and overstates a localised mode's participation ratio.", "columns": ["per cent of the modes", "their mean diffusivity in mm²/s", "per cent of the conductivity at 300 K", "their mean participation ratio at Γ", "per cent of the infrared intensity at Γ, by the Born charges of every cell"], "by_wavenumber_per_cm": {"0 to 50": [1.3, 1.077, 4.7, 0.21, 0.1], "50 to 100": [6.0, 0.568, 11.5, 0.24, 0.8], "100 to 150": [8.7, 0.467, 13.6, 0.3, 1.5], "150 to 200": [8.9, 0.427, 12.3, 0.37, 3.1], "200 to 250": [8.9, 0.391, 10.8, 0.42, 7.2], "250 to 300": [8.6, 0.368, 9.5, 0.43, 11.0], "300 to 350": [8.3, 0.345, 8.0, 0.44, 14.3], "350 to 400": [7.8, 0.333, 6.9, 0.42, 14.5], "400 to 450": [7.5, 0.315, 5.8, 0.38, 13.2], "450 to 500": [7.1, 0.301, 4.8, 0.36, 9.5], "500 to 550": [6.6, 0.288, 3.9, 0.33, 8.6], "550 to 600": [5.3, 0.282, 2.9, 0.29, 5.5], "600 to 650": [3.7, 0.278, 1.8, 0.27, 3.7], "650 to 700": [3.2, 0.271, 1.3, 0.28, 2.2], "700 to 750": [3.3, 0.274, 1.3, 0.25, 1.9], "750 to 800": [2.3, 0.24, 0.7, 0.17, 1.1], "800 to 850": [1.5, 0.138, 0.2, 0.11, 0.9], "850 to 900": [0.8, 0.049, 0.0, 0.06, 0.5], "900 to 950": [0.1, 0.052, 0.0, 0.03, 0.2]}}, "dielectric_response": {"method": "Perturbation theory in r²SCAN+rVV10 by our DFT code, on a shifted 2×2×2 mesh, with the ions' part from the harmonic modes at Γ. One soft mode can dominate that part in a cell, so these are medians over every cell.", "known_error": "These weren't themselves checked against measurements. In 356 oxide cells both constants were a median 2% above those of a method in VASP, whose static constant erred by about 25% against measured oxides. That one was 1.6 to 1.8 times too high for five of nine films with much La or Zr, and only 0.4 to 0.6 of the four highest measured constants, those of Nb₂O₅, SrTa₂O₆, LaLuO₃ and a bismuth borate.", "electronic_dielectric_constant": 4.62, "static_dielectric_constant": 23.6, "mean_born_charges_e": {"Hf": 5.07, "O": -2.57, "Sc": 3.89, "Ta": 6.1, "Zr": 5.22}}, "run_times": ["r²SCAN+rVV10 relaxation, perturbation theory with a field and Allen–Feldman sums in our DFT code, 6 runs (96 to 102 atoms): 503 to 680 s each on 16 vCPUs (AMD EPYC)."]}